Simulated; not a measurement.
{"formula": "Li8SiO6", "space_group": "P6_3cm", "property": "surface energy and band edges", "of": {"face": "(1 0 -1 2)", "terminations": ["Li, with O at 0.61 Å beneath it as cut", "Li, with O at 0.27 Å beneath it as cut"]}, "method": {"name": "r²SCAN on a slab", "program": "dft"}, "notes": ["The cut parts a slightly buckled plane of atoms, and a face that ends in the whole plane can have very different values.", "The cut breaks 26.3 Li–O (1.91 to 2.14 Å) bonds per nm², for the two new faces together.", "The slab's two sides differ, so its energy and stress are their means, and any pair of numbers is in the order of the terminations.", "The slab is bare and stoichiometric. A learned potential (PET-OMat) chose its cut.", "The remaining notes are on the crystal's structure and ground state.", "The gap in r²SCAN is typically 20 to 30% too narrow, by our tests."], "caution": "Some of these results are doubtful; see the notes after them.", "structure": {"cell": {"a": 5.389, "c": 10.572}, "sites": [["Li", "4b", "1/3", "2/3", 0], ["Li", "6c", 0.3087, 0, 0.1416], ["Li", "6c", 0.3931, 0, 0.7822], ["Si", "2a", 0, 0, 0.4122], ["O", "2a", 0, 0, 0.2545], ["O", "4b", "1/3", "2/3", 0.1921], ["O", "6c", 0.2887, 0, 0.9587]], "relaxed_in": "r²SCAN", "starting_structure": "a measured one from the Crystallography Open Database", "slab": {"atoms": 150, "thickness_A": 17.5, "surface_cell": {"a": 5.39, "b": 14.1, "gamma": 90.0}}}, "values": {"mean_surface_energy_J_per_m2": null, "ionisation_energy_eV": null, "electron_affinity_eV": null}, "ground_state": {"method": "r²SCAN", "program": "dft", "energy_above_hull_meV_per_atom": 0, "magnetic_order": "none"}, "notes_on_the_results": {"notes": ["Those differ slightly, which adds to the error of any difference between the runs, and can by itself fail a check.", "As cut, the slab has an electric field inside, from a polar cut or from charge that passes between its sides, and it wasn't relaxed. Another termination of this face needn't have one. Such a field tilts a slab's levels, and makes its energy depend on its thickness. So its figures are unreliable, and none is given as a value."], "on_the_method": {"known_error": "None applies, since it gives no value."}}, "run_times": {"this_property": ["The learned potential PET-OMat, first guess at the structure, which DFT may not use (30 atoms): 9 s on 4 vCPUs (AMD EPYC).", "The learned potential PET-OMat, screening and relaxations of candidate slabs, 7 runs: from 9 s (at most 128 atoms) to 10 min (at most 200 atoms, 5 faces) on 16 vCPUs, summing to 31 min.", "r²SCAN single point (60 atoms, 16 k-points, cell with vacuum): 62 s on 4 vCPUs (AMD EPYC).", "r²SCAN single point (60 atoms, 121 k-points, cell with vacuum): 68 s on 16 vCPUs (AMD EPYC).", "r²SCAN single point, 5 runs (30 atoms): from 9 s (48 k-points) to 26 s (56 k-points) on 4 vCPUs (AMD EPYC), summing to 71 s.", "r²SCAN single point, 15 runs: from 12 s (90 atoms, 6 k-points, cell with vacuum) to 4.6 min (150 atoms, 44 k-points, cell with vacuum) on 16 vCPUs, summing to 21 min.", "r²SCAN relaxation in a fixed cell, 6 runs (cell with vacuum): from 18 s (90 atoms, 6 k-points, 4 steps) to 2.2 min (270 atoms, 4 k-points, 5 steps) on 16 vCPUs, summing to 5.7 min.", "r²SCAN single point with band energies, 3 runs (cell with vacuum): from 68 s (150 atoms, 8 k-points, bands at 18 k-points) to 3.5 min (270 atoms, 4 k-points, bands at 12 k-points) on 16 vCPUs (AMD EPYC), summing to 6.5 min.", "r²SCAN single point with band energies (30 atoms, 32 k-points, bands at 1 k-point): 8 s on 4 vCPUs (AMD EPYC).", "HSE06 single point with band energies (30 atoms, 32 k-points, bands at 1 k-point): 15 s on 16 vCPUs (AMD EPYC).", "HSE06 single point, 3 runs (cell with vacuum): from 62 s (90 atoms, 6 k-points) to 3.0 min (180 atoms, 2 k-points) on 16 vCPUs (AMD EPYC), summing to 5.9 min.", "Together these used 19 vCPU-hours.", "These runs were for 6 cuts of its faces together."]}}